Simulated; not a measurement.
{"formula": "Sc3IrZn3Ge2", "space_group": "P-62m", "property": "surface energy and work function", "of": {"face": "(1 1 -2 0)", "terminations": ["Zn, with 2 Sc at 0.25 Å beneath it as cut", "2 Zn, with IrGe2 at 0.80 Å beneath it as cut"]}, "method": {"name": "r²SCAN on a slab", "program": "dft", "known_error": "In our r²SCAN tests, work functions were 0.2 eV too low on average and up to 0.7 (37 faces of 16 crystals), and five elements' mean surface energies within 21% of measurement; compounds' are untested."}, "notes": ["The surface stress is rough: in our test on one face of a metal, it went from 0.8 to 1.9 N/m with the mesh and the thickness.", "The slab's two sides differ, so its energy and stress are their means, and any pair of numbers is in the order of the terminations.", "The slab is bare and stoichiometric. A learned potential (PET-OMat) chose its cut and starting positions, from which r²SCAN relaxed it, with its middle held. A reconstruction may have been missed, and no other thickness was tried.", "The values leave out spin–orbit coupling."], "values": {"mean_surface_energy_J_per_m2": 1.42, "work_function_eV": [3.1, 4.54], "mean_tensile_surface_stress_averaged_over_directions_N_per_m": 0.7, "outer_atoms_move_out_from_slab_middle_A": [{"Zn": -0.16}, {"Zn": -0.18}]}, "structure": {"cell": {"a": 6.646, "c": 4.047}, "sites": [["Sc", "3f", 0.4088, 0, 0], ["Ir", "1a", 0, 0, 0], ["Zn", "3g", 0.7581, 0, 0.5], ["Ge", "2d", "1/3", "2/3", 0.5]], "relaxed_in": "r²SCAN", "starting_structure": "a guess, made by putting other elements into another crystal's structure, and relaxing or resizing it with learned potentials", "slab": {"atoms": 36, "thickness_A": 13.3, "surface_cell": {"a": 4.05, "b": 11.51, "gamma": 90.0}}}, "ground_state": {"method": "r²SCAN", "program": "dft", "energy_above_hull_meV_per_atom": 0, "magnetic_order": "none"}, "notes_on_the_results": {"notes": ["The cut breaks 21.5 Sc–Zn (3.08 to 3.11 Å), 8.6 Sc–Ge (2.85 Å), 8.6 Sc–Sc (3.49 Å), 8.6 Zn–Ge (2.57 Å) and 2.1 Sc–Ir (2.72 Å) bonds per nm², for the two new faces together."]}, "run_times": {"this_property": ["The learned potential PET-OMat, first guess at the structure, which DFT may not use (9 atoms): 6 s on 4 vCPUs (AMD EPYC).", "The learned potential PET-OMat, screening and relaxations of candidate slabs, 3 runs (at most 112 atoms): from 24 s (1 face) to 5.6 min (11 faces) on 16 vCPUs (AMD EPYC), summing to 6.8 min.", "r²SCAN relaxation in a fixed cell, 3 runs (cell with vacuum): from 10 s (27 atoms, 36 k-points, 4 steps) to 78 s (36 atoms, 36 k-points, 5 steps) on 16 vCPUs, summing to 2.2 min.", "r²SCAN single point, 3 runs (cell with vacuum): from 28 s (27 atoms, 81 k-points) to 75 s (36 atoms, 70 k-points) on 16 vCPUs (Intel Xeon), summing to 2.5 min.", "r²SCAN single point, 3 runs (9 atoms): from 28 s (1,377 k-points) to 98 s (1,512 k-points) on 4 vCPUs (Intel Xeon), summing to 3.1 min.", "Together these used 3.3 vCPU-hours.", "These runs were for 3 cuts of its faces together."]}}